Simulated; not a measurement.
{"material": "amorphous Nb₀.₇B₀.₃O₂.₂ on GaN", "family": "amorphous insulators on GaN and silicon carbide", "design": {"channel": "GaN", "host": "Nb", "guest": "B", "share": 0.3, "nitrogen": 0}, "what": "one periodic stack of amorphous Nb₀.₇B₀.₃O₂.₂ and GaN(0001), with two interfaces", "formula": "Ga120Nb24B10H18N120O84", "method": "Quenched from the melt with the learned potential PET-MAD, and partly relaxed in r²SCAN with the channel's inner planes held. The barriers use this stack's line-up, HSE06 edges for the channel, and dielectric-dependent PBE0 edges for the vibrating glass. The channel is two mirrored halves, whose backs are capped with hydrogen and face each other across a gap.", "check_against_measurements": {"summary": "Barriers for holes were compared with 18 photoemission values from three groups, mostly of simple oxides on GaN. A change of insulator within one group's values was 0.63 eV off, against 1.03 eV for predicting no change, but among the metal oxides alone it was hardly better than predicting no change. Barriers for electrons failed the same check (1.6 eV off, no better than no change), and oxynitrides, the interface's own dipole and the other properties are unchecked.", "properties": {"barrier for holes": {"bar": "missed, with an error in a change of 0.63 eV, where 0.5 was allowed and predicting no change gives 1.03", "least_change_taken_as_resolved": "0.65 eV"}}, "failed": {"barrier for electrons": "an error in a change of 1.63 eV, against a bar of 0.50 and 1.60 for predicting no change"}}, "known_limit": "Against 12 measured cases on GaN and SiC, ten of this method's conduction edges were within about 0.8 eV, as often high as low. MgO's was about 3 eV too low, and that of an oxide of Al and Ti 1.5 eV too high. So a change in the barrier for electrons between insulators was no better than predicting none.", "caveats": ["By our own rule, a cell is partly crystallised if its cations' strongest Bragg peak is over half a perfect crystal's. Glassy ones have 0.15 to 0.4 of it, and some lie between.", "The hybrid's gaps of these glasses can miss those of real films by about 2 eV either way. Silica's is 9.9 eV against a measured 8.9 (Afanas'ev and Stesmans, 2000), and MgO's barriers on GaN are 2.3 eV for holes and 0.1 for electrons, against a measured 1.2 and 2.8 (Supardan and colleagues, 2019)."], "quench_ps": 13.8, "partly_crystallised": false, "strongest_bragg_peak_of_the_cations": 0.374, "barriers_ev": {"electrons": 0.694, "holes": 1.604}, "r2scan_gap_at_one_k_point_ev": 2.213, "largest_force_left_ev_angstrom": 0.919, "structure_from_learned_potential": {"lattice_angstrom": [[9.567, 5.524, 0.0], [-9.567, 5.524, 0.0], [0.0, 0.0, 51.409]], "sites_fractional": [["Ga", 0.0024, 0.5014, 0.5453], ["Ga", 0.1678, 0.8336, 0.546], ["Ga", 0.0021, 0.0031, 0.5449], ["Ga", 0.1663, 0.3329, 0.544], ["Ga", 0.3336, 0.6657, 0.544], ["Ga", 0.336, 0.168, 0.5456], ["Ga", 0.5025, 0.4978, 0.5459], ["Ga", 0.669, 0.8317, 0.5459], ["Ga", 0.4974, 0.9947, 0.5465], ["Ga", 0.6697, 0.3316, 0.5443], ["Ga", 0.8352, 0.6631, 0.5453], ["Ga", 0.8357, 0.1672, 0.5467], ["N", 0.1668, 0.6664, 0.5323], ["N", 0.3343, 0.0014, 0.5333], ["N", 0.1697, 0.1678, 0.5327], ["N", 0.3361, 0.5001, 0.5333], ["N", 0.5028, 0.8303, 0.533], ["N", 0.5039, 0.3329, 0.5329], ["N", 0.6687, 0.665, 0.5337], ["N", 0.8331, 0.0002, 0.5335], ["N", 0.6653, 0.1597, 0.5339], ["N", 0.8358, 0.498, 0.5322], ["N", 0.0014, 0.8346, 0.5342], ["N", 0.9992, 0.3327, 0.5326], ["Ga", 0.1662, 0.6665, 0.4949], ["Ga", 0.3337, 0.0004, 0.4955], ["Ga", 0.1674, 0.1667, 0.495], ["Ga", 0.334, 0.5002, 0.4951], ["Ga", 0.5008, 0.8333, 0.4952], ["Ga", 0.5005, 0.3332, 0.4952], ["Ga", 0.6669, 0.6664, 0.4955], ["Ga", 0.833, 0.0004, 0.4955], ["Ga", 0.6664, 0.165, 0.4956], ["Ga", 0.8339, 0.4997, 0.4949], ["Ga", 0.0006, 0.8335, 0.4956], ["Ga", 0.9993, 0.3332, 0.4951], ["N", 0.0, 0.5, 0.4828], ["N", 0.1667, 0.8333, 0.4828], ["N", 0.0, 0.0, 0.4828], ["N", 0.1667, 0.3333, 0.4828], ["N", 0.3333, 0.6667, 0.4828], ["N", 0.3333, 0.1667, 0.4828], ["N", 0.5, 0.5, 0.4828], ["N", 0.6667, 0.8333, 0.4828], ["N", 0.5, 0.0, 0.4828], ["N", 0.6667, 0.3333, 0.4828], ["N", 0.8333, 0.6667, 0.4828], ["N", 0.8333, 0.1667, 0.4828], ["Ga", 0.0, 0.5, 0.4447], ["Ga", 0.1667, 0.8333, 0.4447], ["Ga", 0.0, 0.0, 0.4447], ["Ga", 0.1667, 0.3333, 0.4447], ["Ga", 0.3333, 0.6667, 0.4447], ["Ga", 0.3333, 0.1667, 0.4447], ["Ga", 0.5, 0.5, 0.4447], ["Ga", 0.6667, 0.8333, 0.4447], ["Ga", 0.5, 0.0, 0.4447], ["Ga", 0.6667, 0.3333, 0.4447], ["Ga", 0.8333, 0.6667, 0.4447], ["Ga", 0.8333, 0.1667, 0.4447], ["N", 0.1667, 0.6667, 0.4323], ["N", 0.3333, 1.0, 0.4323], ["N", 0.1667, 0.1667, 0.4323], ["N", 0.3333, 0.5, 0.4323], ["N", 0.5, 0.8333, 0.4323], ["N", 0.5, 0.3333, 0.4323], ["N", 0.6667, 0.6667, 0.4323], ["N", 0.8333, 1.0, 0.4323], ["N", 0.6667, 0.1667, 0.4323], ["N", 0.8333, 0.5, 0.4323], ["N", 0.0, 0.8333, 0.4323], ["N", 1.0, 0.3333, 0.4323], ["Ga", 0.1667, 0.6667, 0.3942], ["Ga", 0.3333, 1.0, 0.3942], ["Ga", 0.1667, 0.1667, 0.3942], ["Ga", 0.3333, 0.5, 0.3942], ["Ga", 0.5, 0.8333, 0.3942], ["Ga", 0.5, 0.3333, 0.3942], ["Ga", 0.6667, 0.6667, 0.3942], ["Ga", 0.8333, 1.0, 0.3942], ["Ga", 0.6667, 0.1667, 0.3942], ["Ga", 0.8333, 0.5, 0.3942], ["Ga", 0.0, 0.8333, 0.3942], ["Ga", 1.0, 0.3333, 0.3942], ["N", 0.0, 0.5, 0.3818], ["N", 0.1667, 0.8333, 0.3818], ["N", 0.0, 0.0, 0.3818], ["N", 0.1667, 0.3333, 0.3818], ["N", 0.3333, 0.6667, 0.3818], ["N", 0.3333, 0.1667, 0.3818], ["N", 0.5, 0.5, 0.3818], ["N", 0.6667, 0.8333, 0.3818], ["N", 0.5, 0.0, 0.3818], ["N", 0.6667, 0.3333, 0.3818], ["N", 0.8333, 0.6667, 0.3818], ["N", 0.8333, 0.1667, 0.3818], ["Ga", 0.0, 0.5, 0.3437], ["Ga", 0.1667, 0.8333, 0.3437], ["Ga", 0.0, 0.0, 0.3437], ["Ga", 0.1667, 0.3333, 0.3437], ["Ga", 0.3333, 0.6667, 0.3437], ["Ga", 0.3333, 0.1667, 0.3437], ["Ga", 0.5, 0.5, 0.3437], ["Ga", 0.6667, 0.8333, 0.3437], ["Ga", 0.5, 0.0, 0.3437], ["Ga", 0.6667, 0.3333, 0.3437], ["Ga", 0.8333, 0.6667, 0.3437], ["Ga", 0.8333, 0.1667, 0.3437], ["N", 0.1667, 0.6667, 0.3312], ["N", 0.3333, 1.0, 0.3312], ["N", 0.1667, 0.1667, 0.3312], ["N", 0.3333, 0.5, 0.3312], ["N", 0.5, 0.8333, 0.3312], ["N", 0.5, 0.3333, 0.3312], ["N", 0.6667, 0.6667, 0.3312], ["N", 0.8333, 1.0, 0.3312], ["N", 0.6667, 0.1667, 0.3312], ["N", 0.8333, 0.5, 0.3312], ["N", 0.0, 0.8333, 0.3312], ["N", 1.0, 0.3333, 0.3312], ["H", 0.3333, 1.0, 0.3114], ["H", 0.1667, 0.1667, 0.3114], ["H", 0.3333, 0.5, 0.3114], ["H", 0.5, 0.8333, 0.3114], ["H", 0.6667, 0.6667, 0.3114], ["H", 0.6667, 0.1667, 0.3114], ["H", 0.8333, 0.5, 0.3114], ["H", 0.0, 0.8333, 0.3114], ["H", 1.0, 0.3333, 0.3114], ["Ga", 0.9982, 0.5012, 0.9994], ["Ga", 0.1641, 0.8317, 0.0005], ["Ga", 0.9975, 0.9992, 0.9994], ["Ga", 0.1639, 0.3311, 0.9976], ["Ga", 0.3327, 0.6674, 0.9997], ["Ga", 0.3317, 0.1656, 0.0024], ["Ga", 0.5026, 0.5007, 0.9988], ["Ga", 0.667, 0.8348, 0.0004], ["Ga", 0.4989, 0.9997, 0.001], ["Ga", 0.6646, 0.3352, 0.0001], ["Ga", 0.8308, 0.6653, 0.9999], ["Ga", 0.8317, 0.168, 0.0016], ["N", 0.1651, 0.6651, 0.0125], ["N", 0.3303, 0.9972, 0.0132], ["N", 0.1633, 0.1666, 0.012], ["N", 0.3327, 0.4984, 0.0103], ["N", 0.4998, 0.8328, 0.0126], ["N", 0.499, 0.3343, 0.0128], ["N", 0.6657, 0.6671, 0.0125], ["N", 0.8332, 0.0024, 0.0128], ["N", 0.663, 0.1674, 0.0128], ["N", 0.8317, 0.5001, 0.0129], ["N", 0.9983, 0.8328, 0.0123], ["N", 0.0021, 0.3359, 0.012], ["Ga", 0.1663, 0.6662, 0.0503], ["Ga", 0.3328, 0.9991, 0.0509], ["Ga", 0.1654, 0.1669, 0.0502], ["Ga", 0.3333, 0.4994, 0.0494], ["Ga", 0.5002, 0.833, 0.0505], ["Ga", 0.5007, 0.3342, 0.0506], ["Ga", 0.6667, 0.6665, 0.0503], ["Ga", 0.8335, 0.0002, 0.0505], ["Ga", 0.6661, 0.167, 0.0507], ["Ga", 0.8335, 0.5002, 0.0504], ["Ga", 0.9997, 0.8333, 0.0503], ["Ga", 0.0012, 0.3344, 0.0501], ["N", 0.0, 0.5, 0.063], ["N", 0.1667, 0.8333, 0.063], ["N", 0.0, 0.0, 0.063], ["N", 0.1667, 0.3333, 0.063], ["N", 0.3333, 0.6667, 0.063], ["N", 0.3333, 0.1667, 0.063], ["N", 0.5, 0.5, 0.063], ["N", 0.6667, 0.8333, 0.063], ["N", 0.5, 0.0, 0.063], ["N", 0.6667, 0.3333, 0.063], ["N", 0.8333, 0.6667, 0.063], ["N", 0.8333, 0.1667, 0.063], ["Ga", 0.0, 0.5, 0.101], ["Ga", 0.1667, 0.8333, 0.101], ["Ga", 0.0, 0.0, 0.101], ["Ga", 0.1667, 0.3333, 0.101], ["Ga", 0.3333, 0.6667, 0.101], ["Ga", 0.3333, 0.1667, 0.101], ["Ga", 0.5, 0.5, 0.101], ["Ga", 0.6667, 0.8333, 0.101], ["Ga", 0.5, 0.0, 0.101], ["Ga", 0.6667, 0.3333, 0.101], ["Ga", 0.8333, 0.6667, 0.101], ["Ga", 0.8333, 0.1667, 0.101], ["N", 0.1667, 0.6667, 0.1135], ["N", 0.3333, 1.0, 0.1135], ["N", 0.1667, 0.1667, 0.1135], ["N", 0.3333, 0.5, 0.1135], ["N", 0.5, 0.8333, 0.1135], ["N", 0.5, 0.3333, 0.1135], ["N", 0.6667, 0.6667, 0.1135], ["N", 0.8333, 1.0, 0.1135], ["N", 0.6667, 0.1667, 0.1135], ["N", 0.8333, 0.5, 0.1135], ["N", 0.0, 0.8333, 0.1135], ["N", 1.0, 0.3333, 0.1135], ["Ga", 0.1667, 0.6667, 0.1516], ["Ga", 0.3333, 1.0, 0.1516], ["Ga", 0.1667, 0.1667, 0.1516], ["Ga", 0.3333, 0.5, 0.1516], ["Ga", 0.5, 0.8333, 0.1516], ["Ga", 0.5, 0.3333, 0.1516], ["Ga", 0.6667, 0.6667, 0.1516], ["Ga", 0.8333, 1.0, 0.1516], ["Ga", 0.6667, 0.1667, 0.1516], ["Ga", 0.8333, 0.5, 0.1516], ["Ga", 0.0, 0.8333, 0.1516], ["Ga", 1.0, 0.3333, 0.1516], ["N", 0.0, 0.5, 0.164], ["N", 0.1667, 0.8333, 0.164], ["N", 0.0, 0.0, 0.164], ["N", 0.1667, 0.3333, 0.164], ["N", 0.3333, 0.6667, 0.164], ["N", 0.3333, 0.1667, 0.164], ["N", 0.5, 0.5, 0.164], ["N", 0.6667, 0.8333, 0.164], ["N", 0.5, 0.0, 0.164], ["N", 0.6667, 0.3333, 0.164], ["N", 0.8333, 0.6667, 0.164], ["N", 0.8333, 0.1667, 0.164], ["Ga", 0.0, 0.5, 0.2021], ["Ga", 0.1667, 0.8333, 0.2021], ["Ga", 0.0, 0.0, 0.2021], ["Ga", 0.1667, 0.3333, 0.2021], ["Ga", 0.3333, 0.6667, 0.2021], ["Ga", 0.3333, 0.1667, 0.2021], ["Ga", 0.5, 0.5, 0.2021], ["Ga", 0.6667, 0.8333, 0.2021], ["Ga", 0.5, 0.0, 0.2021], ["Ga", 0.6667, 0.3333, 0.2021], ["Ga", 0.8333, 0.6667, 0.2021], ["Ga", 0.8333, 0.1667, 0.2021], ["N", 0.1667, 0.6667, 0.2145], ["N", 0.3333, 1.0, 0.2145], ["N", 0.1667, 0.1667, 0.2145], ["N", 0.3333, 0.5, 0.2145], ["N", 0.5, 0.8333, 0.2145], ["N", 0.5, 0.3333, 0.2145], ["N", 0.6667, 0.6667, 0.2145], ["N", 0.8333, 1.0, 0.2145], ["N", 0.6667, 0.1667, 0.2145], ["N", 0.8333, 0.5, 0.2145], ["N", 0.0, 0.8333, 0.2145], ["N", 1.0, 0.3333, 0.2145], ["H", 0.3333, 1.0, 0.2344], ["H", 0.1667, 0.1667, 0.2344], ["H", 0.3333, 0.5, 0.2344], ["H", 0.5, 0.8333, 0.2344], ["H", 0.6667, 0.6667, 0.2344], ["H", 0.6667, 0.1667, 0.2344], ["H", 0.8333, 0.5, 0.2344], ["H", 0.0, 0.8333, 0.2344], ["H", 1.0, 0.3333, 0.2344], ["O", 0.3321, 0.6982, 0.9644], ["O", 0.6798, 0.3561, 0.9638], ["O", 0.3091, 0.6805, 0.5811], ["Nb", 0.0599, 0.1416, 0.7393], ["B", 0.6415, 0.5502, 0.8664], ["Nb", 0.8031, 0.2748, 0.8312], ["O", 0.4418, 0.4931, 0.7393], ["O", 0.8634, 0.1944, 0.583], ["Nb", 0.1867, 0.5038, 0.604], ["O", 0.7473, 0.2718, 0.6329], ["O", 0.7947, 0.2964, 0.7392], ["O", 0.7651, 0.1455, 0.696], ["B", 0.3023, 0.6656, 0.6508], ["B", 0.3995, 0.892, 0.8302], ["O", 0.7969, 0.0607, 0.7365], ["O", 0.6297, 0.5164, 0.8895], ["O", 0.0167, 0.49, 0.5816], ["Nb", 0.7118, 0.2801, 0.7059], ["O", 0.9006, 0.2944, 0.7987], ["O", 0.833, 0.6667, 0.9637], ["O", 0.8323, 0.517, 0.9248], ["O", 0.3879, 0.668, 0.7296], ["O", 0.0071, 0.0415, 0.58], ["O", 0.3305, 0.4863, 0.616], ["Nb", 0.276, 0.6447, 0.8985], ["O", 0.6743, 0.5451, 0.662], ["O", 0.031, 0.2093, 0.8926], ["B", 0.3723, 0.7647, 0.7179], ["B", 0.323, 0.8206, 0.5825], ["B", 0.8505, 0.6286, 0.6051], ["O", 0.3472, 0.1967, 0.581], ["O", 0.3869, 0.9865, 0.8146], ["O", 0.3511, 0.8528, 0.7081], ["O", 0.689, 0.8489, 0.9651], ["O", 0.1602, 0.8153, 0.9638], ["O", 0.5355, 0.504, 0.9634], ["Nb", 0.34, 0.8449, 0.9452], ["Nb", 0.9934, 0.6829, 0.9393], ["Nb", 0.7557, 0.8362, 0.6151], ["O", 0.2126, 0.6427, 0.633], ["O", 0.6107, 0.7364, 0.6375], ["O", 0.9702, 0.8163, 0.924], ["Nb", 0.4957, 0.1697, 0.8018], ["O", 0.7608, 0.7073, 0.7937], ["B", 0.2643, 0.685, 0.8535], ["O", 0.5129, 0.9237, 0.8452], ["O", 0.8024, 0.4641, 0.8147], ["O", 0.9918, 0.9752, 0.813], ["O", 0.4747, 0.9859, 0.9652], ["O", 0.7256, 0.2153, 0.9158], ["O", 0.1645, 0.3445, 0.5798], ["O", 0.9765, 0.9838, 0.964], ["O", 0.7046, 0.3206, 0.5792], ["Nb", 0.3868, 0.3355, 0.6052], ["O", 0.573, 0.2336, 0.6747], ["O", 0.335, 0.1625, 0.967], ["O", 0.5554, 0.647, 0.704], ["Nb", 0.3554, 0.1642, 0.9323], ["O", 0.8751, 0.2977, 0.8646], ["O", 0.1575, 0.6556, 0.8705], ["O", 0.4543, 0.9305, 0.5803], ["O", 0.5238, 0.3364, 0.6266], ["O", 0.2728, 0.4833, 0.912], ["O", 0.2094, 0.1851, 0.9196], ["O", 0.5053, 0.3419, 0.8137], ["Nb", 0.8445, 0.1662, 0.896], ["O", 0.7467, 0.08, 0.8312], ["Nb", 0.6518, 0.5172, 0.9361], ["Nb", 0.842, 0.3458, 0.6018], ["O", 0.6167, 0.218, 0.8342], ["O", 0.8153, 0.4252, 0.6842], ["O", 0.1519, 0.682, 0.9215], ["O", 0.7813, 0.0103, 0.784], ["O", 0.2504, 0.2243, 0.7363], ["Nb", 0.4611, 0.3325, 0.748], ["Nb", 0.8265, 0.8772, 0.9413], ["O", 0.9789, 0.3409, 0.9233], ["O", 0.0259, 0.3491, 0.6202], ["O", 0.8219, 0.2018, 0.9668], ["O", 0.5543, 0.296, 0.7229], ["Nb", 0.6759, 0.5138, 0.8066], ["O", 0.4953, 0.4773, 0.5813], ["O", 0.6541, 0.5818, 0.8422], ["O", 0.7028, 0.0184, 0.8749], ["O", 0.3584, 0.6515, 0.8647], ["O", 0.6348, 0.1638, 0.7817], ["O", 0.3921, 0.4352, 0.6637], ["O", 0.69, 0.827, 0.5819], ["O", 0.2868, 0.7599, 0.8312], ["Nb", 0.8195, 0.3319, 0.9453], ["O", 0.2032, 0.8249, 0.5806], ["O", 0.6901, 0.6912, 0.9252], ["O", 0.1889, 0.2094, 0.62], ["O", 0.8395, 0.5181, 0.6192], ["O", 0.8267, 0.0122, 0.9197], ["B", 0.8413, 0.1086, 0.7121], ["O", 0.3359, 0.9957, 0.9219], ["Nb", 0.0217, 0.1676, 0.6052], ["Nb", 0.136, 0.31, 0.925], ["B", 0.4642, 0.6013, 0.7245], ["O", 0.8551, 0.7424, 0.6181], ["O", 0.8721, 0.0228, 0.626], ["Nb", 0.535, 0.5972, 0.6679], ["O", 0.5151, 0.329, 0.923], ["O", 0.9736, 0.1315, 0.7058], ["O", 0.8516, 0.6313, 0.5791], ["O", 0.3942, 0.6859, 0.667], ["O", 0.0221, 0.2548, 0.7591], ["O", 0.613, 0.4481, 0.7701], ["O", 0.3948, 0.1806, 0.7726], ["B", 0.652, 0.0051, 0.8504], ["Nb", 0.6734, 0.3748, 0.6522], ["O", 0.9759, 0.5069, 0.9636], ["Nb", 0.813, 0.1833, 0.7684], ["Nb", 0.8751, 0.906, 0.7882], ["O", 0.1541, 0.3217, 0.9611], ["O", 0.9905, 0.9678, 0.7567], ["O", 0.4187, 0.802, 0.9141]]}, "structure_after_r2scan": {"lattice_angstrom": [[9.567, 5.524, 0.0], [-9.567, 5.524, 0.0], [0.0, 0.0, 51.409]], "sites_fractional": [["Ga", 0.0014, 0.5011, 0.5455], ["Ga", 0.1666, 0.8333, 0.5462], ["Ga", 0.0005, 0.0033, 0.5452], ["Ga", 0.1652, 0.333, 0.5443], ["Ga", 0.3325, 0.6651, 0.5443], ["Ga", 0.3337, 0.1669, 0.5456], ["Ga", 0.5008, 0.4972, 0.5463], ["Ga", 0.6671, 0.8309, 0.5464], ["Ga", 0.4962, 0.9943, 0.5466], ["Ga", 0.6687, 0.3316, 0.5446], ["Ga", 0.834, 0.6637, 0.5451], ["Ga", 0.8343, 0.1675, 0.5471], ["N", 0.1662, 0.6663, 0.5325], ["N", 0.3333, 0.0009, 0.5333], ["N", 0.1679, 0.1679, 0.5328], ["N", 0.3349, 0.5, 0.5334], ["N", 0.5015, 0.8299, 0.5332], ["N", 0.5025, 0.3325, 0.5332], ["N", 0.6669, 0.6646, 0.5339], ["N", 0.8312, 0.9998, 0.5338], ["N", 0.6642, 0.16, 0.5342], ["N", 0.8349, 0.4979, 0.5324], ["N", 0.0009, 0.8353, 0.5342], ["N", 0.9982, 0.3324, 0.5329], ["Ga", 0.1661, 0.6664, 0.495], ["Ga", 0.3336, 0.0003, 0.4955], ["Ga", 0.1671, 0.1668, 0.495], ["Ga", 0.3338, 0.5002, 0.4952], ["Ga", 0.5007, 0.8332, 0.4953], ["Ga", 0.5004, 0.3332, 0.4953], ["Ga", 0.6665, 0.6664, 0.4956], ["Ga", 0.8327, 0.0003, 0.4956], ["Ga", 0.6663, 0.165, 0.4958], ["Ga", 0.8339, 0.4996, 0.495], ["Ga", 0.0006, 0.8338, 0.4956], ["Ga", 0.9993, 0.3332, 0.4952], ["N", 0.0, 0.5, 0.4828], ["N", 0.1667, 0.8333, 0.4828], ["N", 0.0, 0.0, 0.4828], ["N", 0.1667, 0.3333, 0.4828], ["N", 0.3333, 0.6667, 0.4828], ["N", 0.3333, 0.1667, 0.4828], ["N", 0.5, 0.5, 0.4828], ["N", 0.6667, 0.8333, 0.4828], ["N", 0.5, 0.0, 0.4828], ["N", 0.6667, 0.3333, 0.4828], ["N", 0.8333, 0.6667, 0.4828], ["N", 0.8333, 0.1667, 0.4828], ["Ga", 0.0, 0.5, 0.4447], ["Ga", 0.1667, 0.8333, 0.4447], ["Ga", 0.0, 0.0, 0.4447], ["Ga", 0.1667, 0.3333, 0.4447], ["Ga", 0.3333, 0.6667, 0.4447], ["Ga", 0.3333, 0.1667, 0.4447], ["Ga", 0.5, 0.5, 0.4447], ["Ga", 0.6667, 0.8333, 0.4447], ["Ga", 0.5, 0.0, 0.4447], ["Ga", 0.6667, 0.3333, 0.4447], ["Ga", 0.8333, 0.6667, 0.4447], ["Ga", 0.8333, 0.1667, 0.4447], ["N", 0.1667, 0.6667, 0.4323], ["N", 0.3333, 1.0, 0.4323], ["N", 0.1667, 0.1667, 0.4323], ["N", 0.3333, 0.5, 0.4323], ["N", 0.5, 0.8333, 0.4323], ["N", 0.5, 0.3333, 0.4323], ["N", 0.6667, 0.6667, 0.4323], ["N", 0.8333, 1.0, 0.4323], ["N", 0.6667, 0.1667, 0.4323], ["N", 0.8333, 0.5, 0.4323], ["N", 0.0, 0.8333, 0.4323], ["N", 1.0, 0.3333, 0.4323], ["Ga", 0.1667, 0.6667, 0.3942], ["Ga", 0.3333, 1.0, 0.3942], ["Ga", 0.1667, 0.1667, 0.3942], ["Ga", 0.3333, 0.5, 0.3942], ["Ga", 0.5, 0.8333, 0.3942], ["Ga", 0.5, 0.3333, 0.3942], ["Ga", 0.6667, 0.6667, 0.3942], ["Ga", 0.8333, 1.0, 0.3942], ["Ga", 0.6667, 0.1667, 0.3942], ["Ga", 0.8333, 0.5, 0.3942], ["Ga", 0.0, 0.8333, 0.3942], ["Ga", 1.0, 0.3333, 0.3942], ["N", 0.0, 0.5, 0.3818], ["N", 0.1667, 0.8333, 0.3818], ["N", 0.0, 0.0, 0.3818], ["N", 0.1667, 0.3333, 0.3818], ["N", 0.3333, 0.6667, 0.3818], ["N", 0.3333, 0.1667, 0.3818], ["N", 0.5, 0.5, 0.3818], ["N", 0.6667, 0.8333, 0.3818], ["N", 0.5, 0.0, 0.3818], ["N", 0.6667, 0.3333, 0.3818], ["N", 0.8333, 0.6667, 0.3818], ["N", 0.8333, 0.1667, 0.3818], ["Ga", 0.0, 0.5, 0.3437], ["Ga", 0.1667, 0.8333, 0.3437], ["Ga", 0.0, 0.0, 0.3437], ["Ga", 0.1667, 0.3333, 0.3437], ["Ga", 0.3333, 0.6667, 0.3437], ["Ga", 0.3333, 0.1667, 0.3437], ["Ga", 0.5, 0.5, 0.3437], ["Ga", 0.6667, 0.8333, 0.3437], ["Ga", 0.5, 0.0, 0.3437], ["Ga", 0.6667, 0.3333, 0.3437], ["Ga", 0.8333, 0.6667, 0.3437], ["Ga", 0.8333, 0.1667, 0.3437], ["N", 0.1667, 0.6667, 0.3312], ["N", 0.3333, 1.0, 0.3312], ["N", 0.1667, 0.1667, 0.3312], ["N", 0.3333, 0.5, 0.3312], ["N", 0.5, 0.8333, 0.3312], ["N", 0.5, 0.3333, 0.3312], ["N", 0.6667, 0.6667, 0.3312], ["N", 0.8333, 1.0, 0.3312], ["N", 0.6667, 0.1667, 0.3312], ["N", 0.8333, 0.5, 0.3312], ["N", 0.0, 0.8333, 0.3312], ["N", 1.0, 0.3333, 0.3312], ["H", 0.3333, 1.0, 0.3114], ["H", 0.1667, 0.1667, 0.3114], ["H", 0.3333, 0.5, 0.3114], ["H", 0.5, 0.8333, 0.3114], ["H", 0.6667, 0.6667, 0.3114], ["H", 0.6667, 0.1667, 0.3114], ["H", 0.8333, 0.5, 0.3114], ["H", 0.0, 0.8333, 0.3114], ["H", 1.0, 0.3333, 0.3114], ["Ga", 0.9978, 0.5012, 0.9996], ["Ga", 0.1639, 0.8318, 0.0007], ["Ga", 0.9969, 0.9992, 0.9994], ["Ga", 0.163, 0.3312, 0.9974], ["Ga", 0.3324, 0.6677, 0.9999], ["Ga", 0.3316, 0.1662, 0.002], ["Ga", 0.5027, 0.5012, 0.999], ["Ga", 0.6671, 0.8349, 0.0004], ["Ga", 0.4983, 0.9994, 0.001], ["Ga", 0.6645, 0.3354, 0.0001], ["Ga", 0.8309, 0.6654, 0.0002], ["Ga", 0.8316, 0.1687, 0.0015], ["N", 0.1648, 0.6655, 0.0127], ["N", 0.3302, 0.998, 0.013], ["N", 0.1632, 0.1669, 0.0118], ["N", 0.3323, 0.4983, 0.0103], ["N", 0.5, 0.833, 0.0127], ["N", 0.4988, 0.3342, 0.0127], ["N", 0.666, 0.6676, 0.0126], ["N", 0.833, 0.003, 0.0128], ["N", 0.6627, 0.1675, 0.0127], ["N", 0.8314, 0.4998, 0.013], ["N", 0.9984, 0.8334, 0.0123], ["N", 0.0019, 0.3362, 0.0121], ["Ga", 0.1662, 0.6662, 0.0504], ["Ga", 0.3327, 0.9993, 0.0508], ["Ga", 0.1654, 0.1669, 0.05], ["Ga", 0.3331, 0.4993, 0.0494], ["Ga", 0.5002, 0.8332, 0.0505], ["Ga", 0.5006, 0.3341, 0.0505], ["Ga", 0.6667, 0.6666, 0.0503], ["Ga", 0.8335, 0.0003, 0.0505], ["Ga", 0.666, 0.1671, 0.0506], ["Ga", 0.8333, 0.5002, 0.0505], ["Ga", 0.9997, 0.8333, 0.0503], ["Ga", 0.0012, 0.3345, 0.0501], ["N", 0.0, 0.5, 0.063], ["N", 0.1667, 0.8333, 0.063], ["N", 0.0, 0.0, 0.063], ["N", 0.1667, 0.3333, 0.063], ["N", 0.3333, 0.6667, 0.063], ["N", 0.3333, 0.1667, 0.063], ["N", 0.5, 0.5, 0.063], ["N", 0.6667, 0.8333, 0.063], ["N", 0.5, 0.0, 0.063], ["N", 0.6667, 0.3333, 0.063], ["N", 0.8333, 0.6667, 0.063], ["N", 0.8333, 0.1667, 0.063], ["Ga", 0.0, 0.5, 0.101], ["Ga", 0.1667, 0.8333, 0.101], ["Ga", 0.0, 0.0, 0.101], ["Ga", 0.1667, 0.3333, 0.101], ["Ga", 0.3333, 0.6667, 0.101], ["Ga", 0.3333, 0.1667, 0.101], ["Ga", 0.5, 0.5, 0.101], ["Ga", 0.6667, 0.8333, 0.101], ["Ga", 0.5, 0.0, 0.101], ["Ga", 0.6667, 0.3333, 0.101], ["Ga", 0.8333, 0.6667, 0.101], ["Ga", 0.8333, 0.1667, 0.101], ["N", 0.1667, 0.6667, 0.1135], ["N", 0.3333, 1.0, 0.1135], ["N", 0.1667, 0.1667, 0.1135], ["N", 0.3333, 0.5, 0.1135], ["N", 0.5, 0.8333, 0.1135], ["N", 0.5, 0.3333, 0.1135], ["N", 0.6667, 0.6667, 0.1135], ["N", 0.8333, 1.0, 0.1135], ["N", 0.6667, 0.1667, 0.1135], ["N", 0.8333, 0.5, 0.1135], ["N", 0.0, 0.8333, 0.1135], ["N", 1.0, 0.3333, 0.1135], ["Ga", 0.1667, 0.6667, 0.1516], ["Ga", 0.3333, 1.0, 0.1516], ["Ga", 0.1667, 0.1667, 0.1516], ["Ga", 0.3333, 0.5, 0.1516], ["Ga", 0.5, 0.8333, 0.1516], ["Ga", 0.5, 0.3333, 0.1516], ["Ga", 0.6667, 0.6667, 0.1516], ["Ga", 0.8333, 1.0, 0.1516], ["Ga", 0.6667, 0.1667, 0.1516], ["Ga", 0.8333, 0.5, 0.1516], ["Ga", 0.0, 0.8333, 0.1516], ["Ga", 1.0, 0.3333, 0.1516], ["N", 0.0, 0.5, 0.164], ["N", 0.1667, 0.8333, 0.164], ["N", 0.0, 0.0, 0.164], ["N", 0.1667, 0.3333, 0.164], ["N", 0.3333, 0.6667, 0.164], ["N", 0.3333, 0.1667, 0.164], ["N", 0.5, 0.5, 0.164], ["N", 0.6667, 0.8333, 0.164], ["N", 0.5, 0.0, 0.164], ["N", 0.6667, 0.3333, 0.164], ["N", 0.8333, 0.6667, 0.164], ["N", 0.8333, 0.1667, 0.164], ["Ga", 0.0, 0.5, 0.2021], ["Ga", 0.1667, 0.8333, 0.2021], ["Ga", 0.0, 0.0, 0.2021], ["Ga", 0.1667, 0.3333, 0.2021], ["Ga", 0.3333, 0.6667, 0.2021], ["Ga", 0.3333, 0.1667, 0.2021], ["Ga", 0.5, 0.5, 0.2021], ["Ga", 0.6667, 0.8333, 0.2021], ["Ga", 0.5, 0.0, 0.2021], ["Ga", 0.6667, 0.3333, 0.2021], ["Ga", 0.8333, 0.6667, 0.2021], ["Ga", 0.8333, 0.1667, 0.2021], ["N", 0.1667, 0.6667, 0.2145], ["N", 0.3333, 1.0, 0.2145], ["N", 0.1667, 0.1667, 0.2145], ["N", 0.3333, 0.5, 0.2145], ["N", 0.5, 0.8333, 0.2145], ["N", 0.5, 0.3333, 0.2145], ["N", 0.6667, 0.6667, 0.2145], ["N", 0.8333, 1.0, 0.2145], ["N", 0.6667, 0.1667, 0.2145], ["N", 0.8333, 0.5, 0.2145], ["N", 0.0, 0.8333, 0.2145], ["N", 1.0, 0.3333, 0.2145], ["H", 0.3333, 1.0, 0.2344], ["H", 0.1667, 0.1667, 0.2344], ["H", 0.3333, 0.5, 0.2344], ["H", 0.5, 0.8333, 0.2344], ["H", 0.6667, 0.6667, 0.2344], ["H", 0.6667, 0.1667, 0.2344], ["H", 0.8333, 0.5, 0.2344], ["H", 0.0, 0.8333, 0.2344], ["H", 1.0, 0.3333, 0.2344], ["O", 0.3296, 0.6979, 0.9648], ["O", 0.6787, 0.3547, 0.9639], ["O", 0.3077, 0.6794, 0.5815], ["Nb", 0.0435, 0.146, 0.7398], ["B", 0.6526, 0.5536, 0.8662], ["Nb", 0.7801, 0.2672, 0.8302], ["O", 0.4376, 0.51, 0.7395], ["O", 0.86, 0.1974, 0.5833], ["Nb", 0.1831, 0.5023, 0.6043], ["O", 0.735, 0.2732, 0.6336], ["O", 0.7389, 0.2536, 0.7395], ["O", 0.7533, 0.1298, 0.6953], ["B", 0.299, 0.6712, 0.6514], ["B", 0.3798, 0.8963, 0.8319], ["O", 0.7988, 0.0568, 0.7361], ["O", 0.6436, 0.5183, 0.8892], ["O", 0.0136, 0.4907, 0.5818], ["Nb", 0.6498, 0.2207, 0.7064], ["O", 0.883, 0.2827, 0.7985], ["O", 0.8348, 0.6654, 0.9642], ["O", 0.8314, 0.516, 0.9253], ["O", 0.4405, 0.7269, 0.7337], ["O", 0.9995, 0.0418, 0.5802], ["O", 0.324, 0.4836, 0.6179], ["Nb", 0.2713, 0.6438, 0.8982], ["O", 0.6459, 0.5182, 0.6636], ["O", 0.0225, 0.2071, 0.8923], ["B", 0.4632, 0.8485, 0.725], ["B", 0.3208, 0.8195, 0.5827], ["B", 0.8527, 0.634, 0.6048], ["O", 0.3334, 0.1895, 0.581], ["O", 0.3693, 0.9922, 0.8165], ["O", 0.4822, 0.9647, 0.7185], ["O", 0.6877, 0.8477, 0.9652], ["O", 0.1582, 0.8147, 0.9641], ["O", 0.5375, 0.5049, 0.9638], ["Nb", 0.3385, 0.8437, 0.9451], ["Nb", 0.993, 0.6841, 0.9397], ["Nb", 0.7453, 0.8308, 0.6157], ["O", 0.2089, 0.6421, 0.6333], ["O", 0.6031, 0.7298, 0.6384], ["O", 0.9692, 0.8169, 0.9246], ["Nb", 0.4819, 0.1762, 0.804], ["O", 0.7525, 0.7123, 0.7937], ["B", 0.2504, 0.6851, 0.8536], ["O", 0.4869, 0.9293, 0.849], ["O", 0.7891, 0.4573, 0.813], ["O", 0.9539, 0.9823, 0.8157], ["O", 0.4728, 0.9835, 0.9654], ["O", 0.7225, 0.2148, 0.916], ["O", 0.1663, 0.348, 0.5803], ["O", 0.9732, 0.9834, 0.9641], ["O", 0.7008, 0.3233, 0.5798], ["Nb", 0.3704, 0.3289, 0.6048], ["O", 0.525, 0.1866, 0.6738], ["O", 0.334, 0.1653, 0.9665], ["O", 0.5627, 0.6597, 0.7042], ["Nb", 0.3508, 0.1649, 0.9317], ["O", 0.8583, 0.2884, 0.8631], ["O", 0.149, 0.6598, 0.8715], ["O", 0.4519, 0.93, 0.5805], ["O", 0.4971, 0.3222, 0.6278], ["O", 0.2678, 0.4822, 0.9121], ["O", 0.203, 0.1839, 0.9196], ["O", 0.4987, 0.3554, 0.8151], ["Nb", 0.8365, 0.1654, 0.8948], ["O", 0.715, 0.0711, 0.8311], ["Nb", 0.6519, 0.5168, 0.9363], ["Nb", 0.8382, 0.3529, 0.6027], ["O", 0.5979, 0.2238, 0.8367], ["O", 0.7564, 0.3788, 0.6876], ["O", 0.1498, 0.6804, 0.9219], ["O", 0.7459, 0.9985, 0.7833], ["O", 0.2356, 0.2371, 0.7384], ["Nb", 0.444, 0.3379, 0.7486], ["Nb", 0.8246, 0.8793, 0.9409], ["O", 0.9771, 0.3463, 0.9223], ["O", 0.0182, 0.3492, 0.6205], ["O", 0.823, 0.2043, 0.9668], ["O", 0.5169, 0.2771, 0.7235], ["Nb", 0.669, 0.5174, 0.806], ["O", 0.4848, 0.4725, 0.5817], ["O", 0.6638, 0.5908, 0.8423], ["O", 0.691, 0.0146, 0.8752], ["O", 0.3435, 0.6469, 0.8638], ["O", 0.6207, 0.1687, 0.7856], ["O", 0.3686, 0.4393, 0.6689], ["O", 0.6807, 0.8217, 0.5825], ["O", 0.2714, 0.7618, 0.8315], ["Nb", 0.8195, 0.3332, 0.9452], ["O", 0.2006, 0.8228, 0.5809], ["O", 0.6906, 0.6911, 0.9256], ["O", 0.1748, 0.2069, 0.6205], ["O", 0.8503, 0.5265, 0.6184], ["O", 0.8232, 0.0148, 0.92], ["B", 0.8365, 0.1028, 0.711], ["O", 0.3314, 0.9945, 0.9227], ["Nb", 0.0072, 0.1634, 0.6056], ["Nb", 0.129, 0.3088, 0.9248], ["B", 0.4806, 0.6278, 0.7259], ["O", 0.8497, 0.7423, 0.6186], ["O", 0.8607, 0.0196, 0.6264], ["Nb", 0.5243, 0.592, 0.6692], ["O", 0.5116, 0.3313, 0.9231], ["O", 0.9713, 0.1313, 0.7048], ["O", 0.849, 0.637, 0.579], ["O", 0.3894, 0.6979, 0.6682], ["O", 0.0012, 0.2607, 0.7587], ["O", 0.6013, 0.4528, 0.7699], ["O", 0.3819, 0.1967, 0.7751], ["B", 0.6287, 0.0026, 0.8517], ["Nb", 0.6366, 0.342, 0.6546], ["O", 0.976, 0.5062, 0.9639], ["Nb", 0.7942, 0.1743, 0.7683], ["Nb", 0.8554, 0.9091, 0.7887], ["O", 0.1482, 0.3204, 0.961], ["O", 0.9846, 0.9803, 0.7592], ["O", 0.4151, 0.7986, 0.9141]]}, "definitions": "The barrier for holes is the channel's valence edge less the insulator's, and that for electrons is the insulator's conduction edge less the channel's. By our own rule, the glass's valence edge passes over one filled level for every 20 anions, which in oxides usually puts it 0.2 to 0.7 eV under the highest, and with nitrogen can put it further. Its conduction edge passes over up to as many empty levels that are spread over fewer than ten atoms.", "run_times": ["r²SCAN and HSE06 on the channel's crystal (4 atoms): 11 s on 16 vCPUs (Intel Xeon).", "melt, quench and vibrations of the glass with PET-MAD, 6 runs (109 atoms): 901 to 1,886 s each on 4 vCPUs (AMD EPYC, Intel Xeon).", "r²SCAN relaxation of the glass in the DFT code, 6 runs (109 atoms): 312 to 1,096 s each on 16 vCPUs (AMD EPYC, Intel Xeon).", "levels of the glass in the DFT code, once with HSE06 and twice with dielectric-dependent PBE0, 6 runs (109 atoms): 533 to 771 s each on 16 vCPUs (AMD EPYC, Intel Xeon).", "melt and quench of the insulator on the channel with PET-MAD, 10 runs (286 atoms): 765 to 1,437 s each on 16 vCPUs (AMD EPYC, Intel Xeon).", "r²SCAN relaxation of the stack in the DFT code, 10 runs (376 atoms): 682 to 1,207 s each on 16 vCPUs (Intel Xeon)."]}